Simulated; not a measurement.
{"formula": "Ce5ThN6", "space_group": "C2/m", "property": "relaxed structure and formation energy", "method": {"name": "r²SCAN", "program": "our DFT code", "known_error": "On compounds other than oxides and halides in our tests, it missed measured formation enthalpies by 0.06 eV per atom and volumes by 1.6% on average. Its competing phases and elements may have used any of our builds. Put on one zero, their energies agreed within 0.13 meV per atom in nine of ten, but about one magnetic run in fifty ended in another state."}, "notes": ["A learned potential took the relaxation's first steps, and DFT finished it. No distortion of lower symmetry was looked for, except any that an order of spins or orbitals brings, so the crystal may be unstable against one.", "The values with spin–orbit coupling rest on a further run, with no atom moved and the spins started along c. All the others leave it out. In our tests on ThN and ThTe, the coupling raised the formation energy by 0.01 eV per atom in our DFT code, but by 0.06 and 0.03 in VASP.", "The hull is built from a list of measured and predicted phases of these elements, in the same method. Most of those were relaxed by a learned potential and then loosely by DFT, which in a few left the potential's cell as it was.", "In our tests the cohesive energies of Th to Cm missed by up to 1 eV per atom.", "The states at the Fermi level are averaged over about 0.1 eV.", "A label such as Ce1 counts that element's sites, in the structure's order.", "The formation energy is relative to fcc Ce, fcc Th and N₂ molecules.", "Our list of phases has no other structure of this formula, so none was compared.", "r²SCAN leaves the 4f electron of trivalent Ce at the Fermi level, which can make an insulator a metal. A partly filled 4f shell has several states in r²SCAN, and a calculation can end in one that is up to 0.1 eV per atom above the lowest.", "Thorium has no stable isotope, so this crystal is radioactive.", "r²SCAN can give a metal moments that are too large, or that the real one lacks, and can choose the wrong order.", "The moment on Ce is the spin alone, without the orbital moment, which opposes the spin and is usually larger."], "caution": "Some of these results are doubtful; see the notes after them.", "structure": {"cell": {"a": 6.258, "b": 10.838, "c": 6.256, "beta": 109.46}, "sites": [["Ce", "2a", 0, 0, 0], ["Ce", "4g", 0, 0.332, 0], ["Ce", "4h", 0, 0.1664, 0.5], ["Th", "2d", 0, 0.5, 0.5], ["N", "4i", 0.2526, 0, 0.748], ["N", "8j", 0.2524, 0.1651, 0.2521]], "relaxed_in": "r²SCAN", "before_relaxation": {"source": "a calculated one from the Alexandria database", "space_group": "C2/m", "cell": {"a": 6.214, "b": 10.762, "c": 6.213, "beta": 109.47}, "sites": [["Ce", "2a", 0, 0, 0], ["Ce", "4g", 0, 0.3321, 0], ["Ce", "4h", 0, 0.1664, 0.5], ["Th", "2d", 0, 0.5, 0.5], ["N", "4i", 0.2486, 0, 0.7509], ["N", "8j", 0.2489, 0.1675, 0.249]]}}, "values": {"formation_energy_eV_per_atom": -1.716, "energy_above_hull_meV_per_atom": 1, "cohesive_energy_eV_per_atom": 6.26, "band_gap_eV": 0.0, "states_at_fermi_level_per_eV_per_atom": 0.82, "unenhanced_sommerfeld_coefficient_mJ_per_K2_per_mol_of_atoms": 1.94, "density_g_per_cm3": 8.44, "volume_Å3_per_atom": 16.67, "magnetic_order": "ferromagnetic", "kind_of_order_is_decided_in_this_method": false, "net_moment_μB_per_formula_unit": 3.83, "formation_energy_with_spin_orbit_eV_per_atom": -1.719, "band_gap_with_spin_orbit_eV": 0.0, "states_at_fermi_level_with_spin_orbit_per_eV_per_atom": 0.82, "dimensions_of_bonding": 3, "is_polar": false, "nearest_neighbours_Å": {"Th–N": 2.53, "Ce–N": 2.55}, "neighbours": {"Ce1": "6 N (4 at 2.55 and 2 at 2.58 Å), 10 Ce (2 at 3.60, 4 at 3.61 and 4 at 3.62 Å) and 2 Th at 3.61 Å [CeN₆ octahedron]", "Ce2": "6 N (2 at 2.55, 2 at 2.56 and 2 at 2.57 Å), 10 Ce at 3.60 to 3.64 Å and 2 Th at 3.62 Å [CeN₆ octahedron]", "Ce3": "6 N (2 at 2.55 and 4 at 2.56 Å), 9 Ce (7 at 3.61 and 2 at 3.62 Å) and 3 Th (2 at 3.61 and 1 at 3.62 Å) [CeN₆ octahedron]", "Th": "6 N at 2.53 Å and 12 Ce (6 at 3.61 and 6 at 3.62 Å) [ThN₆ octahedron]", "N1": "1 Th at 2.53 Å and 5 Ce (2 at 2.55, 2 at 2.56 and 1 at 2.58 Å)", "N2": "1 Th at 2.53 Å and 5 Ce (2 at 2.55, 2 at 2.56 and 1 at 2.57 Å)"}, "lowest_mixture_of_other_formulas": [{"formula": "Ce4ThN5", "space_group": "I4/m", "share_of_atoms": 0.833, "formation_energy_eV_per_atom": -1.72, "structure_is_from": "Alexandria"}, {"formula": "CeN", "space_group": "Fm-3m", "share_of_atoms": 0.167, "formation_energy_eV_per_atom": -1.7, "structure_is_from": "the Materials Project"}], "energy_above_that_mixture_meV_per_atom": 1}, "notes_on_the_results": {"notes": ["Through their 6 N, Ce1 and Ce2 each share edges with 10 Ce and 2 Th, and corners with 4 Ce (Ce–N–Ce 179°) and 2 Th. Through its 6 N, Ce3 shares edges with 9 Ce and 3 Th, and corners with 6 Ce (Ce–N–Ce 179°). Through its 6 N, Th shares edges with 12 Ce, and corners with 6 Ce.", "The relaxed crystal is itself among the listed phases, one from Alexandria.", "The magnetic order is undecided, since the lowest states are too close to rank with confidence."]}, "run_times": {"relaxation_and_ground_state": ["The learned potential PET-MAD, first guess at the structure, which DFT may not use (12 atoms): 14 s on 4 vCPUs (AMD EPYC).", "Our DFT code, r²SCAN single point, 2 runs (12 atoms): 21 s (240 k-points, light settings) and 33 s (60 k-points, spin-polarised) on 4 vCPUs (Intel Xeon).", "Our DFT code, r²SCAN single point, 37 runs (spin-polarised): from 11 s (12 atoms, 294 k-points, light settings) to 2.5 min (24 atoms, 256 k-points) on 16 vCPUs, summing to 37 min.", "Our DFT code, r²SCAN relaxation, 2 runs (spin-polarised): 21 s (12 atoms, 6×6×6 k-mesh, 5 steps) and 3.6 min (24 atoms, 256 k-points, 4 steps) on 16 vCPUs.", "Our DFT code, r²SCAN single point with band energies (12 atoms, 8×8×8 k-mesh, bands at 306 k-points, spin-polarised): 76 s on 16 vCPUs (Intel Xeon).", "Our DFT code, r²SCAN single point with density of states (12 atoms, 5×5×5 k-mesh, 10×10×10 k-mesh for the density of states, spin-polarised): 22 s on 16 vCPUs (Intel Xeon).", "Our DFT code, r²SCAN+SOC single point with density of states (12 atoms, 5×5×5 k-mesh, 10×10×10 k-mesh for the density of states): 86 s on 16 vCPUs (Intel Xeon).", "Together these used 12 vCPU-hours."]}}